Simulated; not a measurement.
{"subject": "3C-SiC with Al on 6.25% of the C sites (3.0×10²¹ cm⁻³)", "series": ["Dopants on 6.25% of the C sites of 3C-SiC (3.0×10²¹ cm⁻³)", "Al on C in 3C-SiC"], "host": {"name": "3C-SiC", "space_group": "F-43m", "conventional_vectors_ang": {"a": [4.357, 0.0, 0.0], "b": [0.0, 0.0, 4.357], "c": [0.0, -4.357, 0.0]}, "about": "Its lattice was relaxed beforehand in our DFT code, with r²SCAN.", "conduction_edge_at": "X", "valence_edge_at": "Γ"}, "cell": {"about": "One neutral dopant in a periodic cell with the undoped lattice, so the dopants form an ordered array, all of them substitutional, with no pairs, clusters or compensating defects. It doesn't show whether so much can be dissolved, or how much of it would be active in a real sample. In particular, one neutral dopant can't form a negative DX centre by taking another's electron.", "formula": "Si16C15Al", "nearest_dopants_apart_ang": 7.5, "vectors_ang": [[-4.357, 4.357, 4.357], [4.357, -4.357, 4.357], [4.357, 4.357, -4.357]]}, "structure": {"method": "r²SCAN in VASP 6.6.1 (our patched build), on a k-mesh of 4×4×4, shifted off Γ, with our own optimiser. PBEsol first relaxed 6 starts with no symmetry in a cell of 64 atoms: the dopant on its site, with its neighbours moved out or in, with a bond broken in either of two ways, and shaken. r²SCAN then relaxed the lowest few there, each with the symmetry that it nearly had, and the best once more with no symmetry and a bond stretched. The lowest, and up to three others that might be lower at this concentration, were then relaxed in this cell. A form with less symmetry is taken only if it's lower by about 0.03 eV. In r²SCAN, a dopant whose valence differs from the replaced atom's began with a moment, and unless one is given lost it, or was lower without it. A hybrid's own relaxation, which wasn't run, might trap a carrier that this leaves free.", "site": "C site, beside 4 Si", "point_group": "-43m", "keeps_the_site's_symmetry": true, "dopant's_move_ang": 0.0, "bonds_ang": ["Si 2.198", "Si 2.198", "Si 2.198", "Si 2.198"], "moment_bohr_magnetons": 0.94, "the_replaced_atom's_bonds_ang": ["Si 1.887", "Si 1.887", "Si 1.887", "Si 1.887"], "atoms_near_the_dopant_ang": ["Al 0.000 0.000 0.000", "Si -1.269 1.269 1.269", "Si -1.269 -1.269 -1.269", "Si 1.269 1.269 -1.269", "Si 1.269 -1.269 1.269", "C -0.007 -2.232 2.232", "C -0.007 2.232 -2.232", "C -2.232 -0.007 2.232", "C 2.232 2.232 0.007", "C 2.232 0.007 2.232", "C -2.232 2.232 -0.007", "C 0.007 2.232 2.232", "C 0.007 -2.232 -2.232", "C 2.232 -0.007 -2.232", "C 2.232 -2.232 -0.007", "C -2.232 0.007 -2.232", "C -2.232 -2.232 0.007", "Si -1.065 -1.065 3.272", "Si 3.272 1.066 1.066", "Si -1.065 3.272 -1.065", "Si 1.065 -3.272 -1.065", "Si 1.065 3.272 1.065", "Si 1.065 1.065 3.272", "Si 1.065 -1.065 -3.272", "Si -1.066 -3.272 1.066", "Si 3.272 -1.065 -1.065", "Si -1.066 1.066 -3.272", "Si -3.272 1.066 -1.065", "Si -3.272 -1.065 1.066"]}, "lattice_strain": {"method": "r²SCAN in VASP 6.6.1 (our patched build): the doped cell's stress, less the undoped cell's and corrected for the plane waves' cutoff and the forces left on its atoms, over the host's stiffness. This is the strain that would free the cell, to first order, averaged over the dopant's orientations. It includes the free carriers' own effect. The bands below are at the undoped lattice, and the gap's further change is the undoped host's under this strain, in r²SCAN.", "known_error": "Against measured lattices, for 17 dopants in Si, Ge, diamond, GaAs, GaSb and two oxides, the median error in the strain over the dopants' density was 0.25 Å³, or 9%, with every sign right, which passed our check. In those oxides, Nb's in SrTiO₃ was 1% too large, and Sn's in In₂O₃ 37% too small. It has no layered host.", "mean_linear_strain_percent": 1.877, "linear_strain_over_the_dopants'_density_ang3": 6.21, "gap's_further_change_eV": 0.037}, "bands": {"method": "Each method is a self-consistent run in VASP 6.6.1 (our patched build) on the structure above, with a Gaussian smearing of 0.08 eV and no spin–orbit coupling. Our own script unfolds its orbitals by projecting them on the host's Bloch states. A doped cell's band edge is where most of the weight of the host's edge state has gone, so the dopant's own states may lie in the gap beyond it. Where the dopant splits degenerate states, an edge or valley is the mean of those that fold onto one k-point of the cell. Changes are from the same cell with no dopant, and an edge's own shift is against the mean potential at the cores of the host's atoms beyond the dopant's neighbours. A share on an atom is that of the weight within all the atoms' spheres. Carriers count as free where over half of their orbital (or 35%, if that gives a whole number of them) lies on the host's few states nearest the edge, or nearly all on its nearest dozen, and the edge itself holds some. Two filled orbitals that share one such state evenly count as one. The plane waves reach 430 eV, with the PAW files Al_GW, C_GW and Si_GW. Levels are from the doped cell's valence edge, and their ranges are over the k-points that were run. The dopant's own are the states with over a quarter of their weight on it, within the energies that were looked at. For these levels, an edge that isn't well defined is taken as the undoped cell's, aligned by the potential at the cores, or, in a cell with no free carriers or partly filled band, as its lowest empty level, if that is higher.", "known_error": "Which of a dopant's carriers are bound, and its own levels, weren't checked against measurements, and one dopant in a cell can't be a mixture of charge states. Mo on 6.25% of In₂O₃'s In sites has no free electrons here in HSE06, though measured Mo-doped films have 2 to 5×10²⁰ cm⁻³. In our tests on F in ZnO and Al in Si, a cutoff of 620 eV with finer grids moved the meta-GGAs' change of gap, Fermi level and mass by at most 1%. For Al in 54 atoms of Si, a finer k-mesh moved HSE06's by 3%, 1% and under 1%. The array's shape matters. For 147 dopants in two shapes of cell, scaled to one concentration, r²SCAN's change of gap differed by a median of 0.012 eV (28% of it), and for one in ten by over 0.04 eV, or more than its own size.", "HSE06, a screened hybrid": {"k_mesh": "3×3×3, through Γ", "spin": "It was started with a moment, and the array's moments are all parallel. An edge's level is the two spins' mean.", "outcome": "It gives no free carriers to the host's bands. The Fermi level lies in a partly filled band of the dopant's own making.", "moment_bohr_magnetons": {"cell": 0.97, "in_the_dopant's_sphere": 0.14, "in_its_neighbours'": 0.19}, "undoped_gap_eV": 2.223, "conduction_edge": {"shift_eV": 0.027, "weight_kept_percent": 93, "on_the_dopant_percent": 4.8, "split_in_the_minority_spin_between": [{"shift_eV": -0.253, "weight_percent": 27}, {"shift_eV": 0.17, "weight_percent": 66}], "minority_spin_over_majority_eV": 0.038}, "valence_edge": {"note": "It isn't well defined, since the dopant spreads its weight over levels that lie well apart.", "split_in_the_majority_spin_between": [{"shift_eV": -0.584, "weight_percent": 61}, {"shift_eV": 1.423, "weight_percent": 32}]}, "impurity_bands_in_the_gap": [{"spin": "majority", "range_at_its_few_k_points_eV": [0.51, 1.42], "on_the_dopant_percent": 20, "on_its_neighbours_percent": 31, "can_hold_electrons": 3}, {"spin": "minority", "range_at_its_few_k_points_eV": [1.0, 1.96], "on_the_dopant_percent": 21, "on_its_neighbours_percent": 32, "can_hold_electrons": 3}], "energies_looked_at_eV": [-1.4, 5.7], "notes": ["Its k-mesh is too coarse to give a wide band's mean level or filling, and may part one such band into several entries."]}, "r²SCAN, a meta-GGA": {"k_mesh": "6×6×6, shifted off Γ", "spin": "It was started with a moment, and the array's moments are all parallel. An edge's level is the two spins' mean.", "outcome": "The dopant mixes so strongly with the host's valence band that its holes are neither clearly free nor clearly bound, so they are given no number, Fermi level or mass.", "moment_bohr_magnetons": {"cell": 0.87, "in_the_dopant's_sphere": 0.12, "in_its_neighbours'": 0.16}, "undoped_gap_eV": 1.72, "conduction_edge": {"shift_eV": 0.037, "weight_kept_percent": 93, "on_the_dopant_percent": 4.6, "split_in_the_minority_spin_between": [{"shift_eV": -0.239, "weight_percent": 27}, {"shift_eV": 0.18, "weight_percent": 66}], "minority_spin_over_majority_eV": 0.041}, "valence_edge": {"note": "It isn't well defined, since the dopant spreads its weight over levels that lie well apart.", "split_in_the_majority_spin_between": [{"shift_eV": -0.561, "weight_percent": 61}, {"shift_eV": 1.391, "weight_percent": 32}]}, "impurity_bands_in_the_gap": [{"spin": "majority", "mean_eV": 0.71, "range_eV": [0.51, 1.39], "filled_percent": 100, "on_the_dopant_percent": 21, "on_its_neighbours_percent": 33, "can_hold_electrons": 1}, {"spin": "minority", "mean_eV": 0.97, "range_eV": [0.77, 1.48], "filled_percent": 96, "on_the_dopant_percent": 21, "on_its_neighbours_percent": 33, "can_hold_electrons": 1}, {"spin": "majority", "mean_eV": 1.05, "range_eV": [0.69, 1.39], "filled_percent": 97, "on_the_dopant_percent": 20, "on_its_neighbours_percent": 29, "can_hold_electrons": 2}, {"spin": "minority", "mean_eV": 1.31, "range_eV": [0.94, 1.66], "filled_percent": 55, "on_the_dopant_percent": 20, "on_its_neighbours_percent": 30, "can_hold_electrons": 2}], "energies_looked_at_eV": [-1.3, 5.3]}, "TASK, a meta-GGA made for band gaps": {"k_mesh": "6×6×6, shifted off Γ", "spin": "It was started with a moment, and the array's moments are all parallel. An edge's level is the two spins' mean.", "outcome": "The dopant mixes so strongly with the host's valence band that its holes are neither clearly free nor clearly bound, so they are given no number, Fermi level or mass.", "moment_bohr_magnetons": {"cell": 0.93, "in_the_dopant's_sphere": 0.14, "in_its_neighbours'": 0.17}, "undoped_gap_eV": 1.99, "conduction_edge": {"shift_eV": 0.018, "weight_kept_percent": 93, "on_the_dopant_percent": 4.7, "split_in_the_minority_spin_between": [{"shift_eV": -0.291, "weight_percent": 27}, {"shift_eV": 0.18, "weight_percent": 66}], "minority_spin_over_majority_eV": 0.05}, "valence_edge": {"note": "It isn't well defined, since the dopant spreads its weight over levels that lie well apart.", "split_in_the_majority_spin_between": [{"shift_eV": -0.589, "weight_percent": 61}, {"shift_eV": 1.498, "weight_percent": 32}]}, "impurity_bands_in_the_gap": [{"spin": "majority", "mean_eV": 0.78, "range_eV": [0.57, 1.5], "filled_percent": 100, "on_the_dopant_percent": 21, "on_its_neighbours_percent": 33, "can_hold_electrons": 1}, {"spin": "minority", "mean_eV": 1.09, "range_eV": [0.88, 1.7], "filled_percent": 96, "on_the_dopant_percent": 21, "on_its_neighbours_percent": 33, "can_hold_electrons": 1}, {"spin": "majority", "mean_eV": 1.13, "range_eV": [0.74, 1.5], "filled_percent": 98, "on_the_dopant_percent": 20, "on_its_neighbours_percent": 29, "can_hold_electrons": 2}, {"spin": "minority", "mean_eV": 1.44, "range_eV": [1.04, 1.82], "filled_percent": 53, "on_the_dopant_percent": 20, "on_its_neighbours_percent": 30, "can_hold_electrons": 2}], "energies_looked_at_eV": [-1.4, 5.5]}, "LAK, a meta-GGA made for gaps and bonding": {"k_mesh": "6×6×6, shifted off Γ", "spin": "It was started with a moment, and the array's moments are all parallel. An edge's level is the two spins' mean.", "outcome": "The dopant mixes so strongly with the host's valence band that its holes are neither clearly free nor clearly bound, so they are given no number, Fermi level or mass.", "moment_bohr_magnetons": {"cell": 0.95, "in_the_dopant's_sphere": 0.14, "in_its_neighbours'": 0.18}, "undoped_gap_eV": 2.134, "conduction_edge": {"note": "It isn't well defined, since the dopant spreads its weight over levels that lie well apart.", "split_in_the_minority_spin_between": [{"shift_eV": -0.407, "weight_percent": 27}, {"shift_eV": 0.155, "weight_percent": 66}]}, "valence_edge": {"note": "It isn't well defined, since the dopant spreads its weight over levels that lie well apart.", "split_in_the_majority_spin_between": [{"shift_eV": -0.567, "weight_percent": 61}, {"shift_eV": 1.427, "weight_percent": 32}]}, "impurity_bands_in_the_gap": [{"spin": "majority", "mean_eV": 0.76, "range_eV": [0.57, 1.43], "filled_percent": 100, "on_the_dopant_percent": 22, "on_its_neighbours_percent": 33, "can_hold_electrons": 1}, {"spin": "minority", "mean_eV": 1.07, "range_eV": [0.88, 1.73], "filled_percent": 96, "on_the_dopant_percent": 22, "on_its_neighbours_percent": 34, "can_hold_electrons": 1}, {"spin": "majority", "mean_eV": 1.09, "range_eV": [0.74, 1.43], "filled_percent": 99, "on_the_dopant_percent": 20, "on_its_neighbours_percent": 30, "can_hold_electrons": 2}, {"spin": "minority", "mean_eV": 1.4, "range_eV": [1.04, 1.74], "filled_percent": 53, "on_the_dopant_percent": 20, "on_its_neighbours_percent": 31, "can_hold_electrons": 2}], "energies_looked_at_eV": [-1.3, 5.6]}}, "run_times": ["PBEsol relaxation of a doped cell in VASP, 6 runs (64 atoms): 155 to 382 s each on 8 vCPUs (AMD EPYC, Intel Xeon).", "r²SCAN relaxation of a doped cell in VASP (64 atoms): 971 s on 16 vCPUs (AMD EPYC).", "r²SCAN relaxation of a doped cell in VASP, 2 runs (64 atoms): 845 to 2,382 s each on 32 vCPUs (AMD EPYC).", "r²SCAN relaxation of a doped cell in VASP (32 atoms): 474 s on 8 vCPUs (AMD EPYC).", "r²SCAN stress of the doped cell in VASP (32 atoms): 472 s on 8 vCPUs (Intel Xeon).", "r²SCAN stress of the undoped cell in VASP (32 atoms): 257 s on 8 vCPUs (AMD EPYC).", "r²SCAN bands of the doped cell in VASP (32 atoms): 242 s on 16 vCPUs (AMD EPYC).", "r²SCAN bands of the undoped cell in VASP (32 atoms): 151 s on 16 vCPUs (AMD EPYC).", "TASK bands of the doped cell in VASP (32 atoms): 270 s on 16 vCPUs (Intel Xeon).", "TASK bands of the undoped cell in VASP (32 atoms): 155 s on 16 vCPUs (AMD EPYC).", "LAK bands of the doped cell in VASP (32 atoms): 306 s on 16 vCPUs (AMD EPYC).", "LAK bands of the undoped cell in VASP (32 atoms): 154 s on 16 vCPUs (AMD EPYC).", "HSE06 bands of the doped cell in VASP (32 atoms): 1,370 s on 32 vCPUs (AMD EPYC).", "HSE06 bands of the undoped cell in VASP (32 atoms): 798 s on 32 vCPUs (AMD EPYC)."]}